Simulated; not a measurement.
{"fragment": "Al(iPr-amd)(C2H5)", "formula": "AlC10H22N2", "abbreviations": {"iPr-amd": "N,N'-diisopropylacetamidinate, C8H17N2"}, "face": "θ-CuAl₂(101)", "about": "Part of a network of reactions for the thermal atomic layer deposition of CuAl2 on itself. The slab was cut from the crystal at rev-vdW-DF2's lattice (a = 6.044, c = 4.870 Å), and is 6.3 Å thick, with its lowest 42% of atoms held and Al and Cu outermost. In rev-vdW-DF2 its surface energy is 20% above that of the lowest face that was tried, (001), at chemical potentials midway between those of the film's equilibria with its two neighbouring solids. In rev-vdW-DF2's tests of this slab with Cl, CO and an adatom, a finer k-mesh than the energies' moved an energy of adsorption by up to 0.03 eV (2.5%), a wider cell (where the site was the same) by 0.01 eV (1.1%), and more held layers by 0.11 eV (10.4%), where the percentages are of those energies' mean size. By rev-vdW-DF2's static energies this ending would take up more Al even at the film's Al-poor limit, so a lone fragment here binds to a face that would probably be partly covered. The film is taken to be this form of the crystal, though it may grow in another, or be amorphous.", "method": "Plane-wave PAW DFT. rev-vdW-DF2 made the structures and vibrations, from starts that learned potentials proposed, and r²SCAN+rVV10, optB88-vdW and RPBE are single points on those structures. optB88-vdW is close kin to rev-vdW-DF2, so their agreement shows little, and RPBE has no dispersion, so it binds large fragments too weakly. A star marks what is adsorbed. Each fragment is alone in its cell on a clean face, where a film that grows is crowded and rough. Energies are electronic, with no zero-point energy unless they say so. The slab is Al64Cu32, with its lowest 40 atoms held, in a cell of 1.88 nm² by 25 Å, with a dipole correction. Its k-mesh is 2×2 shifted for structures and 2×2 shifted for energies, which are extrapolated from a Gaussian smearing of 0.2 eV. Each energy had a search for lower electronic states. rev-vdW-DF2's also tested for a magnet, and the other methods have spin only where it found one. Free molecules and solids were relaxed in rev-vdW-DF2 too, in cells and meshes of their own, and each method has one cutoff for them and the slab. Atoms count as bonded within 1.22 times the sum of their covalent radii plus 0.1 Å, and hollows of different stacking aren't told apart. Wavenumbers are with the slab held still, so by the reduced mass the stretch of a bond to one of its atoms is too low, by up to about half where that atom is much the lighter.", "search": "The learned potential PET-MAD relaxed 112 starts, which were made by docking it at random sites. It then tried 96 changes to the lowest. Another learned potential relaxed 144 more starts. DFT relaxed 3 of the proposed structures.", "known_errors": ["Against 9 binding energies of H, O and small molecules on Ru, Rh and Ir, derived from measurements, the mean absolute error was 0.33 eV (29% of the mean size) in rev-vdW-DF2, 0.49 (43%) in r²SCAN+rVV10, 0.33 (29%) in optB88-vdW and 0.29 (25%) in RPBE. In rev-vdW-DF2, all of them were too strong. RPBE's error is mostly that of NH₃ and two alkanes, which it binds too weakly or not at all. In rev-vdW-DF2, 7 differences between them of over 0.2 eV (0.61 on average) were 25% off, and 100% had the right sign. So rev-vdW-DF2 missed our pass mark (0.2 eV and 25%, with differences under 50% off and 85% right in sign). Trends between faces are barely tested. No measured case had a halogen, a precursor or a large ligand, or was on Mo or a compound.", "In all 26 whole reactions that were checked against tabulated enthalpies (of metal halides, carbonyls and RuO₄), all four methods put the way from the gaseous precursor to the film too far uphill, by a mean 1.6 to 1.9 eV a molecule (47% to 57% of the mean size). Their spread doesn't show this error, and how it's shared among the steps is unknown.", "A random 75 early fragments were searched again, about three times as hard and from another seed. In rev-vdW-DF2 that found a state over 0.1 eV lower (3% of a mean formation energy) in 6 of them, by at most 0.8 eV. The larger ones among them had had about 50 to 65 starts on PET-MAD, where later ones have 112."], "first_starts_that_became_something_else_on_PET-MAD": {"Al(iPr-amd)* + C2H5*": 3}, "formation_energy_eV": {"reaction": "Al(solid) + 10 CH4(g) + 2 NH3(g) → Al(iPr-amd)(C2H5)* + 12 H2(g)", "rev-vdW-DF2": 5.64, "r²SCAN+rVV10": 6.4, "optB88-vdW": 5.26, "RPBE": 9.34, "range": "4.08 eV, 61% of their mean size (1.14 eV without RPBE)", "signs": "agree"}, "in_rev-vdW-DF2": {"bonded": "Al to 1 Al and 1 Cu; N to 1 Al", "bonds_to_the_slab_Å": {"Al1–Cu(s)": [2.38], "Al1–Al(s)": [2.94], "N25–Al(s)": [2.09]}, "own_bonds_Å": {"Al1–C2": 1.98, "C2–C5": 1.54, "Al1–C13": 2.46, "C9–C13": 1.49, "Al1–N14": 1.97, "C13–N14": 1.31, "N14–C15": 1.47, "C15–C17": 1.53, "C15–C21": 1.52, "Al1–N25": 2.08, "C13–N25": 1.41, "N25–C26": 1.51, "C26–C28": 1.53, "C26–C32": 1.52}, "bader_charge_e": 0.35, "bader_charges_e": {"Al1": 2.1, "C2": -0.66, "C5": 0.03, "C9": -0.01, "C13": 0.93, "N14": -1.34, "C15": 0.35, "C17": 0.03, "C21": 0.01, "N25": -1.44, "C26": 0.31, "C28": 0.02, "C32": 0.0}, "work_function_eV": {"clean": 4.58, "with_it": 3.62}, "d_band_centre_of_the_bonded_atoms_when_clean_eV": -3.3, "largest_move_of_a_slab_atom_Å": 0.09, "wavenumbers_cm-1": "35 47 52 53 71 80 86 91 97 110 119 125 139 164 177 211 215 225 226 233 255 266 276 292 317 354 381 400 437 459 489 558 580 592 608 636 795 829 866 897 900 905 909 930 932 934 978 983 996 1038 1099 1108 1119 1141 1151 1158 1166 1215 1248 1290 1307 1314 1326 1339 1346 1350 1361 1368 1369 1388 1396 1414 1419 1426 1428 1429 1434 1444 1445 1449 1450 1453 1549 2814 2877 2897 2908 2912 2923 2928 2935 2948 2949 2967 2971 2989 2991 3004 3011 3012 3016 3016 3019 3025 3057", "poses_and_their_eV_above_it_on_the_structures_mesh": [["Al to 1 Al and 1 Cu; N to 1 Al", 0.0], ["Al to 1 Al and 1 Cu; N to 1 Al", 0.02]], "structure_Å": "Al1 0.00 0.00 2.02; C2 -1.44 0.49 3.29; H3 -1.15 0.12 4.29; H4 -2.34 -0.08 3.00; C5 -1.78 1.98 3.35; H6 -2.58 2.20 4.07; H7 -0.91 2.60 3.64; H8 -2.12 2.36 2.37; C9 3.08 -2.31 2.85; H10 3.67 -2.02 3.72; H11 3.73 -2.20 1.95; H12 2.81 -3.38 2.92; C13 1.87 -1.46 2.65; N14 1.80 -0.17 2.81; C15 2.89 0.67 3.32; H16 3.85 0.31 2.90; C17 2.92 0.56 4.85; H18 3.06 -0.48 5.19; H19 3.74 1.17 5.26; H20 1.98 0.93 5.28; C21 2.68 2.11 2.89; H22 2.69 2.22 1.80; H23 3.48 2.75 3.29; H24 1.71 2.49 3.27; N25 0.67 -1.97 2.12; C26 0.11 -3.15 2.85; H27 0.68 -4.05 2.54; C28 0.21 -2.97 4.37; H29 -0.34 -2.08 4.69; H30 -0.23 -3.84 4.87; H31 1.25 -2.88 4.72; C32 -1.35 -3.35 2.46; H33 -1.96 -2.49 2.77; H34 -1.74 -4.26 2.94; H35 -1.46 -3.48 1.37; Cu(s) 0.17 0.33 -0.34; Al(s) 0.62 -2.07 0.02"}, "run_times": ["a search for a fragment's poses with the learned potential PET-MAD (131 atoms): 2,051 s on 16 vCPUs (Intel Xeon).", "relaxations with a learned potential, and not DFT (131 atoms): 41 s on one shared H100.", "rev-vdW-DF2 relaxation of a slab, 4 runs (96 to 131 atoms): 142 to 388 s each on 16 vCPUs (AMD EPYC, Intel Xeon).", "rev-vdW-DF2 single point on a slab, with a search for lower electronic states, 3 runs (96 to 131 atoms): 40 to 298 s each on 16 vCPUs (Intel Xeon).", "r²SCAN+rVV10 single point on a slab, with a search for lower electronic states, 2 runs (96 to 131 atoms): 136 to 150 s each on 16 vCPUs (AMD EPYC, Intel Xeon).", "optB88-vdW single point on a slab, with a search for lower electronic states, 2 runs (96 to 131 atoms): 31 to 64 s each on 16 vCPUs (AMD EPYC, Intel Xeon).", "RPBE single point on a slab, with a search for lower electronic states, 2 runs (96 to 131 atoms): 27 to 86 s each on 16 vCPUs (AMD EPYC, Intel Xeon).", "rev-vdW-DF2 force constants of an adsorbate by finite differences in the DFT code, 6 runs (131 atoms): 1,004 to 2,456 s each on 16 vCPUs (AMD EPYC, Intel Xeon)."]}